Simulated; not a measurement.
{"formula": "Ba2MnAlS5", "space_group": "Cmc2_1", "property": "refractive index and optical absorption", "method": {"name": "r²SCAN+rVV10 by independent particles, moved to HSE06's gap, without excitons, local fields, phonons or spin–orbit coupling", "program": "dft", "known_error": "We have no test on magnets, and in our tests on 54 other crystals with direct gaps over 1.2 eV, it missed the refractive index measured below the gap by 3% on average."}, "notes": ["HSE06 can hold up moments and open a false gap in a compound that is really a metal, as many with one d electron or a mixed valence are.", "The onsets share the error of HSE06's gap. In our tests on 44 magnetic insulators of 3d metals, HSE06 missed the measured gap, mostly an edge of absorption, by 0.7 eV on average, and was usually too wide.", "Coordinates of k are in the reciprocal axes of the conventional cell.", "The remaining notes are on the crystal's structure and ground state.", "r²SCAN+rVV10 can choose the wrong magnetic order, or give one to a crystal that really has none."], "caution": "Some of these results are doubtful; see the notes after them.", "structure": {"cell": {"a": 3.962, "b": 17.567, "c": 12.552}, "sites": [["Ba", "4a", 0, 0.119, 0], ["Ba", "4a", 0, 0.137, 0.3768], ["Mn", "4a", 0, 0.2094, 0.6622], ["Al", "4a", 0, 0.4297, 0.2504], ["S", "4a", 0, 0.0652, 0.6504], ["S", "4a", 0, 0.291, 0.0434], ["S", "4a", 0, 0.3105, 0.3117], ["S", "4a", 0, 0.3391, 0.6835], ["S", "4a", 0, 0.5015, 0.3937]], "relaxed_in": "r²SCAN+rVV10", "starting_structure": "a calculated one from the Alexandria database"}, "values": {"refractive_index_at_long_wavelengths": 2.48, "electronic_permittivity": 6.13, "refractive_index_at_589_nm": 2.55, "refractive_index_at_589_nm_by_polarisation": {"along a": 2.5, "along b": 2.64, "along c": 2.51}, "birefringence_at_long_wavelengths": 0.171, "birefringence_at_589_nm": 0.135, "abbe_number": null, "onset_of_direct_absorption_at_1_per_μm_eV": 0.81, "onset_above_band_gap_eV": 0.03, "onset_of_direct_absorption_at_10_per_μm_eV": 2.86, "direct_absorption_at_589_nm_per_μm": 7.1, "efficiency_of_an_ideal_solar_cell_0.5_μm_thick_by_direct_absorption_percent": 19.8}, "ground_state": {"method": "r²SCAN+rVV10", "program": "dft", "energy_above_hull_meV_per_atom": 82, "magnetic_order": "antiferromagnetic"}, "notes_on_the_results": {"notes": ["Every transition is moved up by 0.63 eV, which makes the least direct gap 0.78 eV, as in HSE06. That is also its band gap.", "The transition across r²SCAN+rVV10's least direct gap, at the zone-boundary point k = (0, 0, 0.5), is forbidden or nearly so: its Kane energy 2|p|²/m is under 0.01 eV. No transition at that point up to 3.0 eV higher has a mean Kane energy of 1 eV.", "Some polarisation reaches 1 per μm at 0.78 eV, and at 1.65 eV all of them do, a spread of 0.87 eV. By axis, it is first reached at 0.78 eV along a, 1.50 eV along b and 1.56 eV along c. In between, the strongest absorption falls back to 0.73 per μm, at 1.48 eV.", "Up to 8 eV, the mean ε₂, smoothed by 0.1 eV, has 5 peaks, of which the lowest in energy and the most prominent are 0.64 at 1.0 eV, 2.4 at 3.0 eV, 3.5 at 4.0 eV and 7.9 at 7.2 eV.", "Light of 589 nm lies above the direct gap, so the index there is the real part of a complex one, which we haven't tested and which can change fast with the wavelength. The mean index rises by 0.0244 from 656 to 486 nm, for an Abbe number of 63.4, which doesn't count, since the crystal absorbs at or near those wavelengths.", "Sunlight (AM1.5G) offers 55.8 mA/cm² above the band gap of 0.78 eV, of which a film 500 nm thick on a mirror, with no reflection at its front, absorbs 43.7. With only the radiative loss of a perfect absorber with that gap, a film's efficiency would be 19.8%. That is as uncertain as the absorption near the edge.", "The shift exceeds the gap that it corrects, so the strength of the absorption near the edge is uncertain. Where that absorption is strong, the index is uncertain too, even at long wavelengths. In a magnet one shift for all transitions is crude, and those within an ion's own shell, which colour many such crystals, are missing.", "The remaining notes are on the crystal's structure and ground state.", "Calculated moments can open a gap as narrow as this crystal's in one that is really a metal, as r²SCAN's do in TaSe₂, though a real gap may also be wider."]}, "run_times": {"this_property": ["HSE06 single point with band energies, 3 runs (18 atoms, 20 k-points, bands at 4 k-points, spin-polarised): 58 to 82 s each on 16 vCPUs (AMD EPYC), summing to 3.5 min.", "PBEsol+U single point, 2 runs (18 atoms, 10 k-points, spin-polarised): 11 to 15 s each on 4 vCPUs (AMD EPYC).", "PBEsol+U search for the lowest filling of the orbitals (18 atoms, 10 k-points, spin-polarised, light settings): 35 s on 4 vCPUs (AMD EPYC).", "r²SCAN+rVV10 single point with independent-particle optics (18 atoms, 120 k-points, 60-point k-mesh for the optics, 178 bands, k·p interpolation between the k-points, spin-polarised): 1.7 min on 16 vCPUs (AMD EPYC).", "r²SCAN+rVV10 single point with independent-particle optics (18 atoms, 120 k-points, 1 k-point for the optics, 53 empty bands, spin-polarised): 1.9 min on 16 vCPUs (AMD EPYC).", "Together these used 1.9 vCPU-hours."]}}